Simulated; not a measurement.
{"material": "amorphous SiO₂/largely crystalline HfO₂ with an oxide layer of 75% Sc and 25% La", "family": "dipole layers between amorphous silica and largely crystalline hafnia", "design": {"dopant": "La", "codopant": "Sc", "share": 75}, "added_cations_1e14_per_cm2": {"La": 1.81, "Sc": 5.44}, "method": "Learned potentials made this structure. NEP89 quenched the two films, and PET-MAD relaxed them, and then, with every mass set to 25 u, melted the middle of the stack at 5000 K, held it at 3200 K for 4.5 ps, cooled it to 1400 K in 9 ps and then to 100 K, and relaxed it. r²SCAN at 500 eV (PAW, Γ point, dipole correction) then relaxed it for up to 12 steps, towards 0.12 eV/Å. Atoms tagged 0 stayed where the potentials put them, and those tagged 2 moved as one body. The undoped stacks' and crystalline oxides' values were calculated beforehand in the DFT code, with the same PAW files. A threshold shift is the vacuum step of a blank, which is the same stack with a layer of HfO₂, less this stack's.", "check_against_measurements": "This method missed its check: for six elements, differences between mean shifts were 0.32 V off, where 0.25 was allowed and predicting no change gives 0.44. That supports a large change's direction, and not its size. The other quantities are unchecked. Measured with Sc alone, in other stacks: −0.05 V for a whole film of its oxide, with fixed charge taken out (Adachi et al., ECS Transactions 11(4), 157, 2007).", "limits": "There is no silicon channel, gate metal or fixed charge, and the layer was put at the interface by hand. The potentials have no explicit long-range electrostatics. PET-MAD's energies favour large dipoles more than r²SCAN's do, so it probably exaggerates differences between layers. The slab's free faces can set its gap. The melt's height is fixed by an assumed volume for each oxide, which the added thickness mostly repeats.", "note": "This is one small glass. Its step scatters from glass to glass by 0.6 to 1.2 V, depending on the layer, so only the mean of many is a prediction. A state's shares are as the DFT code divides it among the atoms, and another division would give other shares.", "zero_of_the_shifts": "The blank only adds HfO₂ to HfO₂, which should shift nothing, yet its vacuum step lies 0.26 ± 0.05 V from that of the stack with no layer, for an unknown cause. So the zero of these shifts is unsure by about that much, and those from the blank were mostly more negative than the measured ones.", "threshold_shift_of_all_cells_V": {"mean": -0.344, "standard_error": 0.061, "cells": 128, "mean_from_the_stack_with_no_layer": -0.079}, "r2SCAN": {"vacuum_step_hafnia_less_silica_eV": -1.549, "slab_gap_eV": 4.266, "highest_filled_state_shares": {"O": 0.94, "Si": 0.02, "Hf": 0.0, "La": 0.02, "Sc": 0.02}, "lowest_empty_state_shares": {"O": 0.39, "Si": 0.0, "Hf": 0.6, "La": 0.0, "Sc": 0.0}, "threshold_shift_V": 0.633, "largest_force_left_eV_per_angstrom": 0.093, "dopants": {"La": {"effective_coordination_number": 4.4, "oxygen_bond_angstrom": 2.35, "share_of_its_oxygens_on_Si": 0.62, "share_of_its_oxygens_on_Hf": 0.62}, "Sc": {"effective_coordination_number": 5.2, "oxygen_bond_angstrom": 2.088, "share_of_its_oxygens_on_Si": 0.31, "share_of_its_oxygens_on_Hf": 0.76}}, "Si_O_Si_bridges": 40, "oxygens_on_one_Si": 16, "O_O_bonds": 0}, "structure_from_the_learned_potentials": {"cell_angstrom": [10.5, 10.5, 29.0], "elements": "O O O O O O O O O O Si O O Si O Si O Si Si Si O O Si O Si Si O O O O O O O O O Si Si Si Si O O O O Si Si Si Si O O O O O O Si O Si Si Si O Si Si O O O Si O O O O O O O O O Hf O O Hf O O O O Hf Hf O Hf Hf O O O O O O O Hf Hf Hf O O O Hf O O O O Hf O O O O O Hf Hf O O O O Hf O O O Hf Hf O O Hf Hf O O O Hf O Hf O O Hf Hf O Hf O Hf O O O O O O O O O O O O O La Sc Sc Sc O Sc La Sc O Sc", "tags": "11111101011001100110110011000111111010000000110010101101010001010100000021221212222211112112111112211221111222121222221121212211222221111121221111111111111111111111", "positions_angstrom": [[2.174, 4.74, 10.749], [7.904, 8.475, 12.598], [8.956, 8.556, 15.42], [1.14, 0.141, 10.501], [10.086, 4.362, 10.595], [6.244, 8.798, 15.35], [4.453, 9.65, 6.83], [1.87, 0.832, 13.161], [8.537, 1.467, 6.382], [8.603, 6.692, 10.914], [2.512, 1.403, 14.585], [7.376, 3.233, 5.069], [0.946, 4.693, 7.071], [3.217, 5.568, 11.697], [3.71, 9.569, 12.179], [6.876, 3.673, 8.992], [5.668, 2.308, 6.594], [4.534, 0.404, 11.805], [1.869, 1.169, 11.527], [7.638, 4.477, 6.11], [7.53, 4.607, 10.1], [6.982, 2.112, 9.463], [7.037, 1.801, 5.854], [3.736, 7.984, 8.889], [2.527, 7.228, 15.659], [10.256, 10.234, 9.69], [4.227, 7.091, 6.483], [0.634, 2.072, 6.662], [2.06, 8.692, 6.964], [9.163, 10.072, 10.898], [3.974, 4.597, 12.72], [4.299, 6.091, 10.616], [5.179, 1.26, 13.017], [2.99, 7.962, 17.05], [0.147, 9.003, 12.811], [10.15, 5.696, 7.094], [9.943, 7.28, 15.354], [1.544, 3.213, 7.4], [5.978, 0.838, 9.241], [6.539, 0.26, 5.477], [0.088, 8.867, 8.796], [5.784, 6.479, 8.459], [7.687, 3.846, 7.608], [4.573, 2.698, 7.72], [7.252, 7.278, 11.653], [4.961, 7.167, 9.674], [0.469, 8.68, 7.214], [9.09, 5.178, 5.969], [6.163, 7.84, 10.576], [5.279, 3.87, 8.634], [3.392, 1.429, 11.134], [10.352, 9.984, 6.438], [0.95, 2.518, 11.54], [9.175, 9.554, 12.498], [9.738, 0.863, 8.569], [1.056, 3.688, 10.398], [5.798, 6.813, 6.852], [8.964, 5.389, 10.048], [4.536, 1.378, 8.676], [9.944, 0.983, 6.968], [3.575, 8.362, 7.3], [3.353, 0.243, 15.298], [6.461, 5.6, 6.023], [3.27, 2.855, 14.792], [6.073, 9.755, 6.693], [5.669, 0.136, 10.651], [9.519, 5.755, 8.588], [6.605, 8.215, 6.541], [3.15, 3.108, 7.059], [6.627, 10.364, 8.109], [1.504, 2.949, 8.988], [10.481, 7.232, 6.697], [4.636, 1.282, 22.114], [10.438, 4.07, 15.578], [1.134, 8.003, 23.504], [1.131, 9.257, 21.92], [7.781, 3.48, 14.665], [6.382, 5.419, 22.403], [2.644, 5.658, 16.071], [1.136, 6.532, 22.116], [6.382, 4.044, 23.873], [8.13, 9.259, 21.921], [9.883, 5.42, 22.403], [4.635, 2.752, 23.505], [6.813, 6.039, 16.195], [1.204, 3.88, 19.766], [7.891, 10.238, 15.833], [9.818, 5.088, 20.314], [8.133, 6.535, 22.113], [4.594, 4.986, 18.19], [4.642, 2.235, 18.294], [1.136, 4.006, 21.924], [1.182, 1.822, 15.399], [6.315, 10.125, 20.06], [3.082, 6.365, 18.525], [1.106, 9.426, 19.808], [4.532, 9.459, 16.129], [2.885, 1.604, 23.931], [2.883, 4.045, 23.882], [7.917, 2.157, 18.29], [8.122, 3.539, 19.794], [9.878, 1.606, 23.931], [2.885, 6.856, 23.931], [6.426, 5.047, 20.122], [6.109, 0.563, 16.433], [6.423, 6.044, 18.226], [8.65, 0.171, 13.615], [6.383, 9.296, 23.879], [8.134, 1.287, 22.105], [4.633, 6.534, 22.112], [2.927, 10.465, 20.284], [9.881, 0.169, 22.404], [4.656, 3.662, 19.82], [6.382, 6.853, 23.93], [9.883, 6.855, 23.929], [4.639, 9.258, 21.918], [4.63, 4.007, 21.922], [2.883, 0.17, 22.403], [3.017, 5.21, 20.266], [10.066, 2.694, 19.522], [1.132, 1.282, 22.12], [4.441, 9.055, 19.824], [4.635, 8.003, 23.503], [10.202, 8.058, 19.499], [2.884, 9.296, 23.872], [8.133, 2.753, 23.5], [6.268, 1.049, 18.474], [7.82, 7.314, 18.971], [8.133, 4.011, 21.918], [6.388, 1.602, 23.928], [8.132, 8.004, 23.504], [9.882, 4.047, 23.875], [6.386, 0.167, 22.403], [9.82, 10.481, 20.241], [2.651, 7.971, 19.732], [1.784, 3.754, 16.069], [9.676, 6.336, 18.73], [4.374, 10.129, 18.111], [1.133, 2.755, 23.508], [5.04, 7.454, 18.782], [2.884, 5.417, 22.408], [9.878, 9.297, 23.876], [1.807, 3.023, 17.874], [2.831, 2.657, 20.136], [9.875, 6.528, 16.779], [1.17, 5.564, 18.514], [8.22, 4.812, 18.136], [9.216, 1.162, 16.141], [1.125, 0.197, 18.272], [8.15, 10.075, 17.944], [2.4, 6.782, 12.36], [1.028, 7.576, 15.052], [6.61, 6.356, 12.818], [3.499, 8.057, 14.67], [9.679, 2.239, 14.114], [7.207, 7.239, 14.505], [2.187, 8.566, 12.987], [8.536, 4.803, 15.91], [6.342, 2.484, 20.148], [8.291, 9.122, 19.758], [5.444, 3.362, 13.733], [2.857, 1.323, 18.615], [9.067, 6.259, 14.44], [9.698, 1.109, 18.164]]}, "structure_after_r2SCAN": {"cell_angstrom": [10.5, 10.5, 29.0], "elements": "O O O O O O O O O O Si O O Si O Si O Si Si Si O O Si O Si Si O O O O O O O O O Si Si Si Si O O O O Si Si Si Si O O O O O O Si O Si Si Si O Si Si O O O Si O O O O O O O O O Hf O O Hf O O O O Hf Hf O Hf Hf O O O O O O O Hf Hf Hf O O O Hf O O O O Hf O O O O O Hf Hf O O O O Hf O O O Hf Hf O O Hf Hf O O O Hf O Hf O O Hf Hf O Hf O Hf O O O O O O O O O O O O O La Sc Sc Sc O Sc La Sc O Sc", "tags": "11111101011001100110110011000111111010000000110010101101010001010100000021221212222211112112111112211221111222121222221121212211222221111121221111111111111111111111", "positions_angstrom": [[2.195, 4.703, 10.738], [7.865, 8.418, 12.514], [8.966, 8.445, 15.217], [1.135, 0.122, 10.452], [10.096, 4.346, 10.601], [6.268, 8.673, 15.167], [4.453, 9.65, 6.83], [1.883, 0.722, 13.059], [8.537, 1.467, 6.382], [8.621, 6.706, 10.848], [2.517, 1.326, 14.473], [7.376, 3.233, 5.069], [0.946, 4.693, 7.071], [3.193, 5.596, 11.666], [3.723, 9.544, 12.091], [6.876, 3.673, 8.992], [5.668, 2.308, 6.594], [4.546, 0.383, 11.763], [1.892, 1.139, 11.453], [7.638, 4.477, 6.11], [7.548, 4.591, 10.102], [6.975, 2.116, 9.478], [7.037, 1.801, 5.854], [3.736, 7.984, 8.889], [2.551, 7.157, 15.437], [10.243, 10.226, 9.662], [4.227, 7.091, 6.483], [0.634, 2.072, 6.662], [2.06, 8.692, 6.964], [9.121, 10.061, 10.829], [3.917, 4.695, 12.767], [4.304, 6.074, 10.596], [5.178, 1.231, 12.981], [2.993, 7.867, 16.841], [0.087, 8.984, 12.728], [10.15, 5.696, 7.094], [9.967, 7.188, 15.098], [1.544, 3.213, 7.4], [5.978, 0.838, 9.241], [6.539, 0.26, 5.477], [0.088, 8.867, 8.796], [5.784, 6.479, 8.459], [7.687, 3.846, 7.608], [4.573, 2.698, 7.72], [7.238, 7.236, 11.552], [4.948, 7.165, 9.66], [0.469, 8.68, 7.214], [9.09, 5.178, 5.969], [6.151, 7.859, 10.524], [5.279, 3.87, 8.634], [3.414, 1.424, 11.087], [10.352, 9.984, 6.438], [0.964, 2.484, 11.52], [9.115, 9.502, 12.398], [9.738, 0.863, 8.569], [1.062, 3.675, 10.393], [5.798, 6.813, 6.852], [8.981, 5.373, 10.041], [4.536, 1.378, 8.676], [9.944, 0.983, 6.968], [3.575, 8.362, 7.3], [3.288, 0.164, 15.241], [6.461, 5.6, 6.023], [3.28, 2.77, 14.66], [6.073, 9.755, 6.693], [5.695, 0.111, 10.634], [9.519, 5.755, 8.588], [6.605, 8.215, 6.541], [3.15, 3.108, 7.059], [6.627, 10.364, 8.109], [1.504, 2.949, 8.988], [10.481, 7.232, 6.697], [4.689, 1.065, 21.823], [10.452, 3.991, 15.325], [1.186, 7.786, 23.212], [1.184, 9.04, 21.629], [7.799, 3.373, 14.423], [6.435, 5.202, 22.112], [2.689, 5.585, 15.839], [1.189, 6.314, 21.824], [6.435, 3.827, 23.582], [8.182, 9.042, 21.629], [9.936, 5.203, 22.112], [4.688, 2.534, 23.214], [6.827, 5.873, 15.947], [1.255, 3.686, 19.477], [7.898, 10.14, 15.56], [9.88, 4.907, 20.027], [8.186, 6.317, 21.822], [4.638, 4.812, 17.902], [4.693, 2.071, 18.01], [1.189, 3.789, 21.632], [1.166, 1.775, 15.219], [6.368, 9.942, 19.81], [3.125, 6.195, 18.235], [1.163, 9.244, 19.514], [4.559, 9.358, 15.903], [2.938, 1.387, 23.64], [2.936, 3.828, 23.59], [7.967, 2.01, 18.013], [8.174, 3.366, 19.503], [9.931, 1.388, 23.639], [2.938, 6.638, 23.64], [6.475, 4.863, 19.842], [6.13, 0.462, 16.175], [6.466, 5.876, 17.976], [8.551, 0.112, 13.488], [6.436, 9.078, 23.588], [8.187, 1.07, 21.814], [4.686, 6.317, 21.821], [2.979, 10.28, 19.994], [9.934, -0.048, 22.113], [4.691, 3.473, 19.524], [6.435, 6.636, 23.639], [9.936, 6.638, 23.638], [4.692, 9.041, 21.627], [4.683, 3.79, 21.631], [2.936, -0.048, 22.112], [3.054, 5.018, 19.968], [10.106, 2.509, 19.261], [1.185, 1.065, 21.829], [4.489, 8.869, 19.548], [4.688, 7.786, 23.212], [10.26, 7.896, 19.154], [2.936, 9.079, 23.581], [8.186, 2.536, 23.208], [6.33, 0.886, 18.225], [7.869, 7.133, 18.711], [8.186, 3.794, 21.626], [6.441, 1.385, 23.637], [8.185, 7.787, 23.213], [9.934, 3.83, 23.584], [6.438, -0.05, 22.112], [9.881, 10.286, 19.965], [2.706, 7.78, 19.469], [1.78, 3.696, 15.871], [9.726, 6.162, 18.447], [4.456, 9.972, 17.869], [1.186, 2.538, 23.216], [5.082, 7.284, 18.485], [2.937, 5.2, 22.117], [9.931, 9.079, 23.584], [1.841, 2.847, 17.622], [2.883, 2.458, 19.854], [9.911, 6.411, 16.51], [1.216, 5.354, 18.187], [8.274, 4.652, 17.849], [9.25, 1.034, 15.907], [1.174, 0.024, 17.994], [8.156, 9.948, 17.696], [2.316, 6.823, 12.209], [1.056, 7.503, 14.828], [6.602, 6.255, 12.663], [3.527, 8.0, 14.465], [9.71, 2.145, 13.893], [7.214, 7.124, 14.343], [2.142, 8.594, 12.86], [8.571, 4.695, 15.657], [6.388, 2.304, 19.869], [8.342, 8.946, 19.468], [5.455, 3.378, 13.649], [2.912, 1.14, 18.308], [9.091, 6.17, 14.185], [9.751, 0.941, 17.892]]}, "run_times": ["melt and quench of 2 cells with the learned potential PET-MAD, 64 runs (164 atoms): 1,986 to 5,424 s each on 4 vCPUs (AMD EPYC, Intel Xeon).", "r²SCAN relaxation, 128 runs (164 atoms): 110 to 802 s each on 16 vCPUs (AMD EPYC, Intel Xeon).", "HSE06 single point, 4 runs (164 atoms): 373 to 626 s each on 16 vCPUs (AMD EPYC, Intel Xeon)."]}